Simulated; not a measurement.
{"material": "amorphous Ho₀.₇Ge₀.₃O₁.₆₅ on 4H-SiC", "family": "amorphous insulators on GaN and silicon carbide", "design": {"channel": "4H-SiC", "host": "Ho", "guest": "Ge", "share": 0.3, "nitrogen": 0}, "what": "one cell of amorphous Ho₀.₇Ge₀.₃O₁.₆₅", "formula": "Ho28Ge12O66", "method": "Quenched from the melt with the learned potential PET-MAD, which also gave the vibrations, and relaxed with its cell in r²SCAN (our DFT code). The gap with vibrations is from one snapshot, so its difference from the gap at rest is noisy. A gap is at Γ. It passes over one filled level for every 20 anions, and up to as many empty ones that are spread over fewer than ten atoms. The optical permittivity is from r²SCAN in VASP.", "check_against_measurements": {"summary": "Barriers for holes were compared with 18 photoemission values from three groups, mostly of simple oxides on GaN. A change of insulator within one group's values was 0.63 eV off, against 1.03 eV for predicting no change, but among the metal oxides alone it was hardly better than predicting no change. Barriers for electrons failed the same check (1.6 eV off, no better than no change), and oxynitrides, the interface's own dipole and the other properties are unchecked.", "properties": {"barrier for holes": {"bar": "missed, with an error in a change of 0.63 eV, where 0.5 was allowed and predicting no change gives 1.03", "least_change_taken_as_resolved": "0.65 eV"}}, "failed": {"barrier for electrons": "an error in a change of 1.63 eV, against a bar of 0.50 and 1.60 for predicting no change"}}, "known_limit": "Against 12 measured cases on GaN and SiC, ten of this method's conduction edges were within about 0.8 eV, as often high as low. MgO's was about 3 eV too low, and that of an oxide of Al and Ti 1.5 eV too high. So a change in the barrier for electrons between insulators was no better than predicting none. Where our DFT code holds a lanthanide's 4f shell in the core, it uses pslibrary's PAW files with an added f projector. That projector was set by agreement with VASP, so a repeat in VASP isn't wholly independent.", "caveats": ["The learned potential treated Ho as Y. DFT has Ho with its 4f shell in the core, so the edges leave out any 4f levels.", "By our own rule, a cell is partly crystallised if its cations' strongest Bragg peak is over half a perfect crystal's. Glassy ones have 0.15 to 0.4 of it, and some lie between.", "The hybrid's gaps of these glasses can miss those of real films by about 2 eV either way. Silica's is 9.9 eV against a measured 8.9 (Afanas'ev and Stesmans, 2000), and MgO's barriers on GaN are 2.3 eV for holes and 0.1 for electrons, against a measured 1.2 and 2.8 (Supardan and colleagues, 2019)."], "quench_ps": 14.7, "partly_crystallised": false, "density_g_cm3": 7.121, "optical_permittivity_zz": 3.444, "gap_ev": {"r2scan": 3.768, "hse06": 4.825, "dielectric_dependent_pbe0": 5.943, "dielectric_dependent_pbe0_with_vibrations": 5.767}, "cations": {"Ge": {"anions_around": 4.167, "median_bond_angstrom": 1.775}, "Ho": {"anions_around": 6.536, "median_bond_angstrom": 2.298}}, "largest_force_left_ev_angstrom": 0.018, "structure_from_learned_potential": {"lattice_angstrom": [[11.614, 0.0, 0.0], [0.0, 11.614, 0.0], [0.0, 0.0, 11.614]], "sites_fractional": [["O", 0.2149, 0.5679, 0.644], ["O", 0.4555, 0.6153, 0.0403], ["O", 0.127, 0.4517, 0.0213], ["O", 0.4199, 0.0061, 0.9907], ["O", 0.4082, 0.3852, 0.7585], ["O", 0.6177, 0.5566, 0.8069], ["Ho", 0.7949, 0.5751, 0.0585], ["Ho", 0.0694, 0.7913, 0.0092], ["Ho", 0.5337, 0.653, 0.2027], ["O", 0.9285, 0.0452, 0.0995], ["Ho", 0.039, 0.5038, 0.8534], ["O", 0.4726, 0.1779, 0.6452], ["O", 0.9517, 0.6146, 0.7109], ["Ho", 0.5183, 0.0256, 0.1685], ["Ho", 0.0562, 0.5143, 0.5479], ["O", 0.8638, 0.4716, 0.539], ["Ge", 0.9221, 0.9409, 0.2112], ["Ho", 0.5789, 0.0357, 0.5499], ["O", 0.1335, 0.6558, 0.8943], ["O", 0.3878, 0.4192, 0.5496], ["Ge", 0.9383, 0.1984, 0.1121], ["Ge", 0.3803, 0.079, 0.3821], ["Ho", 0.7679, 0.2979, 0.9172], ["O", 0.8864, 0.7455, 0.024], ["O", 0.6794, 0.6288, 0.4571], ["O", 0.4812, 0.7824, 0.7967], ["Ho", 0.3847, 0.7837, 0.4821], ["O", 0.8383, 0.811, 0.5172], ["O", 0.2335, 0.8136, 0.3705], ["O", 0.0482, 0.2403, 0.2028], ["Ge", 0.7399, 0.0001, 0.8101], ["O", 0.801, 0.1095, 0.8932], ["O", 0.0079, 0.631, 0.3949], ["O", 0.6031, 0.0199, 0.7551], ["Ho", 0.0512, 0.814, 0.4047], ["O", 0.0421, 0.1338, 0.7246], ["Ge", 0.3488, 0.5169, 0.6828], ["O", 0.3314, 0.0291, 0.2464], ["O", 0.8571, 0.4791, 0.8936], ["Ge", 0.7003, 0.7593, 0.5272], ["O", 0.182, 0.6651, 0.1553], ["O", 0.5856, 0.2753, 0.8727], ["O", 0.3623, 0.3908, 0.0381], ["Ho", 0.7907, 0.5181, 0.7102], ["Ho", 0.5331, 0.4996, 0.4409], ["Ge", 0.5571, 0.6725, 0.7334], ["Ge", 0.2746, 0.0178, 0.9379], ["O", 0.9301, 0.9748, 0.3547], ["O", 0.2608, 0.3017, 0.2153], ["O", 0.7054, 0.3862, 0.3766], ["Ho", 0.272, 0.5841, 0.0125], ["O", 0.0685, 0.384, 0.7056], ["Ho", 0.9265, 0.0423, 0.5299], ["Ho", 0.1502, 0.2368, 0.3752], ["O", 0.04, 0.8869, 0.5827], ["O", 0.9149, 0.5139, 0.194], ["O", 0.5329, 0.0703, 0.36], ["O", 0.8006, 0.2547, 0.1153], ["O", 0.7894, 0.8756, 0.1843], ["O", 0.8382, 0.3083, 0.7251], ["O", 0.1479, 0.9971, 0.0157], ["O", 0.6579, 0.7194, 0.0447], ["Ho", 0.2659, 0.8517, 0.1944], ["Ge", 0.4767, 0.3256, 0.6346], ["O", 0.0417, 0.8738, 0.8403], ["O", 0.3563, 0.5813, 0.8262], ["O", 0.2829, 0.9694, 0.7946], ["O", 0.9562, 0.2406, 0.5319], ["Ho", 0.4731, 0.1398, 0.8404], ["O", 0.3752, 0.9843, 0.5033], ["Ge", 0.9816, 0.265, 0.6802], ["Ho", 0.7691, 0.2965, 0.5261], ["O", 0.0485, 0.8565, 0.2001], ["Ho", 0.9881, 0.0495, 0.8841], ["O", 0.8485, 0.985, 0.7046], ["O", 0.5787, 0.8463, 0.5182], ["O", 0.5088, 0.2281, 0.1564], ["O", 0.6329, 0.9449, 0.0337], ["Ho", 0.9236, 0.8056, 0.7102], ["O", 0.6986, 0.7107, 0.6767], ["O", 0.2893, 0.8019, 0.9869], ["Ho", 0.2051, 0.9895, 0.6112], ["O", 0.4655, 0.6173, 0.6202], ["Ho", 0.1818, 0.2773, 0.0416], ["O", 0.7808, 0.8698, 0.88], ["O", 0.6661, 0.4303, 0.0259], ["O", 0.2653, 0.8108, 0.618], ["O", 0.4822, 0.4375, 0.2545], ["O", 0.1131, 0.4182, 0.3991], ["Ho", 0.8249, 0.5466, 0.3624], ["Ho", 0.0888, 0.5201, 0.2393], ["Ho", 0.2659, 0.7605, 0.7909], ["Ge", 0.4015, 0.3349, 0.1767], ["O", 0.4499, 0.6466, 0.3705], ["Ge", 0.7525, 0.8399, 0.035], ["O", 0.118, 0.0796, 0.474], ["O", 0.4585, 0.8348, 0.1793], ["O", 0.3311, 0.2119, 0.4218], ["O", 0.2868, 0.1715, 0.9181], ["O", 0.7416, 0.1133, 0.519], ["Ho", 0.4882, 0.8126, 0.9852], ["Ho", 0.5082, 0.4534, 0.9234], ["O", 0.6915, 0.5569, 0.2235], ["Ho", 0.6597, 0.3573, 0.199], ["O", 0.6125, 0.3841, 0.6022], ["O", 0.9965, 0.2293, 0.9728]]}, "structure_after_r2scan": {"lattice_angstrom": [[11.29, 0.071, 0.2], [0.071, 11.625, -0.04], [0.2, -0.04, 11.634]], "sites_fractional": [["O", 0.2026, 0.5663, 0.6709], ["O", 0.4585, 0.6154, 0.0393], ["O", 0.1336, 0.4494, 0.9938], ["O", 0.4213, 0.008, 0.9929], ["O", 0.405, 0.3869, 0.7635], ["O", 0.6208, 0.5558, 0.8061], ["Ho", 0.8072, 0.5707, 0.0591], ["Ho", 0.0729, 0.8065, 0.0013], ["Ho", 0.5335, 0.6497, 0.2015], ["O", 0.9185, 0.032, 0.0972], ["Ho", 0.055, 0.5126, 0.8367], ["O", 0.4657, 0.1799, 0.6468], ["O", 0.9516, 0.6185, 0.7054], ["Ho", 0.516, 0.026, 0.1681], ["Ho", 0.0543, 0.5202, 0.5499], ["O", 0.8634, 0.4695, 0.5392], ["Ge", 0.9182, 0.9318, 0.2119], ["Ho", 0.5731, 0.0368, 0.5488], ["O", 0.1373, 0.6644, 0.8993], ["O", 0.3806, 0.4241, 0.5545], ["Ge", 0.9338, 0.1837, 0.112], ["Ge", 0.3738, 0.0798, 0.3802], ["Ho", 0.7764, 0.2976, 0.9198], ["O", 0.8925, 0.744, 0.0184], ["O", 0.6826, 0.6324, 0.4486], ["O", 0.4832, 0.7864, 0.7999], ["Ho", 0.3859, 0.7901, 0.4814], ["O", 0.8422, 0.8152, 0.5176], ["O", 0.2316, 0.8132, 0.377], ["O", 0.0448, 0.2223, 0.2021], ["Ge", 0.7375, 0.9995, 0.813], ["O", 0.7989, 0.1075, 0.8965], ["O", 0.0115, 0.6295, 0.3955], ["O", 0.6002, 0.0224, 0.7554], ["Ho", 0.0449, 0.8129, 0.4067], ["O", 0.0513, 0.1352, 0.7179], ["Ge", 0.3471, 0.5202, 0.6902], ["O", 0.3263, 0.0241, 0.2472], ["O", 0.8681, 0.4769, 0.889], ["Ge", 0.7024, 0.7588, 0.5252], ["O", 0.2058, 0.6537, 0.1717], ["O", 0.5912, 0.2778, 0.8739], ["O", 0.3645, 0.3926, 0.0413], ["Ho", 0.795, 0.514, 0.7144], ["Ho", 0.5321, 0.5039, 0.4423], ["Ge", 0.5554, 0.6707, 0.7355], ["Ge", 0.2753, 0.0218, 0.9384], ["O", 0.9263, 0.9731, 0.3529], ["O", 0.2389, 0.3358, 0.2183], ["O", 0.7062, 0.3848, 0.3751], ["Ho", 0.2721, 0.5844, 0.0123], ["O", 0.0679, 0.3834, 0.6928], ["Ho", 0.9226, 0.0396, 0.5273], ["Ho", 0.136, 0.2332, 0.3749], ["O", 0.0393, 0.8864, 0.5807], ["O", 0.93, 0.5127, 0.1922], ["O", 0.5318, 0.0664, 0.3581], ["O", 0.7942, 0.2462, 0.1182], ["O", 0.7863, 0.8616, 0.1876], ["O", 0.8365, 0.3037, 0.7226], ["O", 0.1376, 0.003, 0.0065], ["O", 0.6613, 0.7138, 0.0443], ["Ho", 0.2667, 0.8418, 0.1999], ["Ge", 0.4703, 0.3272, 0.6349], ["O", 0.0484, 0.8762, 0.8296], ["O", 0.3669, 0.5891, 0.8285], ["O", 0.2883, 0.973, 0.7953], ["O", 0.9567, 0.2346, 0.5246], ["Ho", 0.4736, 0.1471, 0.8404], ["O", 0.3693, 0.9902, 0.5044], ["Ge", 0.9839, 0.2632, 0.6712], ["Ho", 0.7675, 0.297, 0.5244], ["O", 0.0517, 0.85, 0.1985], ["Ho", 0.9899, 0.0525, 0.8735], ["O", 0.8521, 0.9899, 0.7055], ["O", 0.5791, 0.8496, 0.5189], ["O", 0.4974, 0.2304, 0.166], ["O", 0.6364, 0.9422, 0.0346], ["Ho", 0.9209, 0.8069, 0.7097], ["O", 0.6994, 0.7076, 0.6723], ["O", 0.287, 0.8072, 0.9941], ["Ho", 0.1984, 0.9883, 0.6159], ["O", 0.4655, 0.6179, 0.6211], ["Ho", 0.1771, 0.2828, 0.0412], ["O", 0.7807, 0.8655, 0.8745], ["O", 0.6727, 0.4296, 0.0271], ["O", 0.2678, 0.8109, 0.6224], ["O", 0.4781, 0.443, 0.259], ["O", 0.1029, 0.4127, 0.4081], ["Ho", 0.8288, 0.538, 0.3588], ["Ho", 0.1035, 0.5182, 0.2539], ["Ho", 0.272, 0.7681, 0.795], ["Ge", 0.3913, 0.3436, 0.184], ["O", 0.4486, 0.6489, 0.3732], ["Ge", 0.7557, 0.8345, 0.0339], ["O", 0.1192, 0.0751, 0.4733], ["O", 0.4616, 0.8328, 0.1802], ["O", 0.3249, 0.218, 0.4053], ["O", 0.2868, 0.1756, 0.921], ["O", 0.7376, 0.1151, 0.5173], ["Ho", 0.4915, 0.8116, 0.9885], ["Ho", 0.5134, 0.4533, 0.9262], ["O", 0.6956, 0.5515, 0.2218], ["Ho", 0.6554, 0.3567, 0.1998], ["O", 0.609, 0.3854, 0.6001], ["O", 0.9934, 0.2238, 0.9739]]}, "run_times": ["r²SCAN and HSE06 on the channel's crystal in our DFT code (8 atoms): 8 s on 16 vCPUs (Intel Xeon).", "melt, quench and vibrations of the glass with PET-MAD, 6 runs (106 atoms): 1,699 to 2,194 s each on 4 vCPUs (AMD EPYC).", "r²SCAN relaxation of the glass in our DFT code, 6 runs (106 atoms): 118 to 407 s each on 16 vCPUs (AMD EPYC, Intel Xeon).", "levels of the glass in our DFT code, once with HSE06 and twice with dielectric-dependent PBE0, 6 runs (106 atoms): 286 to 583 s each on 16 vCPUs (AMD EPYC, Intel Xeon).", "melt and quench of the insulator on the channel with PET-MAD, 10 runs (278 atoms): 779 to 1,866 s each on 16 vCPUs (AMD EPYC, Intel Xeon).", "r²SCAN relaxation of the stack in our DFT code, 10 runs (374 atoms): 224 to 546 s each on 16 vCPUs (AMD EPYC, Intel Xeon)."]}